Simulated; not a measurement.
{"film": "amorphous In–Ga–Zn oxide (In:Ga:Zn = 4:1:1)", "defect": "one F in place of an O", "series": "F atoms in place of O in amorphous In–Ga–Zn oxide (In:Ga:Zn = 4:1:1), from site to site", "method": "Plane-wave PAW DFT in our DFT code, at the one k-point (¼, ¼, ¼) and at the film's own fixed lattice. r²SCAN found the structures, with the middle of a smooth cutoff at 330 eV in the searches and then at 540 eV. HSE06, DD-PBE0 and HISS are single points at those structures, at 510 eV. DD-PBE0 has 1/ε∞ = 0.257 of exact exchange, by the film's calculated ε∞, and HISS is a double range-separated hybrid. An even number of electrons was relaxed without spin, and then tested for a lower magnetic state in r²SCAN, but not in the hybrids. \"HSE06, relaxed\" is no single point, but has each structure converged again in HSE06. At each charge DFT relaxed starting structures about the site. Where a first round of those gave a form of the wanted sort, with an even number of electrons, a learned potential proposed more. The lowest form of that sort was taken, which needn't be the lowest in the cell. Where hops were searched, it then settled, step by step, into any lower minimum that it reaches with its charge kept, either over less than 0.2 eV or, if that minimum is no hop away, by a way no higher than its lowest hop. The film wasn't annealed about it. At +1 it's the ion F⁻ at the chosen O's site, or within 2.5 Å of it. At −1, r²SCAN searched for a form that traps two further electrons on metals, of which one lies within 4.2 Å of that site or of the ion. Where there is none, or the level (+1/−1) lies over the conduction edge, it's a shallow donor as far as this search shows, and any such trap is at most metastable. Its starts had the ion at or beside its site, so that form and level are for an ion that has had no time to diffuse away. Parting into a neutral vacancy and a distant ion is often lower, and is estimated apart, where both were calculated. That adds the vacancy's formation energy to that of the added ion that is its cell's lowest in r²SCAN, with no interaction or barrier. Charge 0 wasn't searched, since all three traps of one electron that we tested gave it to the band in a larger cell. A formation energy has the Fermi level at the same method's conduction edge, counts F from ½F₂ and O from ½O₂ at rest, and has Kumagai and Oba's correction for a charge's images. A level (q/q′) is the Fermi level at which those charges' lowest forms tie. Unless they say otherwise, levels are counted from the same method's conduction edge in the perfect cell, with its atoms at rest, so a positive one is in the band. The valence edge is that cell's highest filled level, and a level under it means that the holes would rather be in the band. Two charges' forms may lie at different places, and what is calculated from both then includes the energy of that move. The edges are from a 2×2×2 mesh through Γ. Electrons that spread over more than a quarter of the atoms are the band's, and give no value. Atoms' charges and spins, lengths and harmonic wavenumbers are r²SCAN's, the last with all but the defect's own atoms held. A free energy adds the ideal gases, those atoms' modes and an O₂'s spin states, less the chosen O's three modes for each O of the film that those atoms include or replace, and no other change in the film's vibrations or edges. To see whether the glass itself had relaxed, each of r²SCAN's forms was undone and relaxed, which can miss a gain. A form one hop away wasn't, and may include one. It's the end of a hop that was recorded, and others may end lower. In, Ga and Zn count as bonded to O, F or N within 2.65, 2.35 and 2.5 Å, and to Cl within 0.35 more. Two anions are bonded within 2.1 Å, or 2.3 with Cl. A metal's count of O leaves out an added O₂. Its bond to O is broken or made if it passes that length by 0.15 Å on both sides. Coordinates are in Å from the middle of the defect's anions, or from the O that has most of a lone hole, as are a form's distances to the chosen site and to other forms. The film's change leaves out any atom that is added or taken out, with its bonds.", "film's_making": "The film is modelled by 7 cubic, periodic and stoichiometric cells of 174 atoms, with no surface and no hydrogen of their own. A learned potential cooled each from a melt, at 10 K/ps from 1,900 to 700 K, at no pressure. 1 more of this film's cells was dropped for beginning to crystallise. r²SCAN relaxed the cells to zero pressure, though a cube keeps a shear stress of about 1 GPa, and aged them: it put a vacancy (neutral, and +2) or a proton at each O, or a hydride beside each metal atom, relaxed, undid that and relaxed again, and kept any form that was over 0.04 eV lower with no O–O or metal–metal bond. A wider search can still find lower ones. A sputtered or ALD film isn't made so, and its structure may differ.", "known_errors": "At 30 sites of ten such defects in three compositions, r²SCAN's search was repeated with up to twice the starts and other random shakes. Of their 55 forms, 51 kept their energy within 0.05 eV. The other four differed by 0.3 to 0.5 eV (20 to 35% of r²SCAN's mean gap), two each way, so a search can miss a lower form. The two that fell were among the five traps beside F or Cl, so the level (+1/−1) may well be too high, there by 0.15 eV. In cells four times as large, relaxed again in r²SCAN at the lower cutoff and with no new search, 55 formation energies moved by 0.13 eV, and 39 levels by 0.12 (root mean squares; both about 9% of that gap). Those of charged added O, of two holes and of two trapped electrons moved by up to 0.5. At the same structures, 16 r²SCAN levels differed in VASP by 0.04 eV, and 47 formation energies by 0.08 (root mean squares; 3 and 6% of that gap). From each method's conduction edge, 27 two-electron levels of added O, and of N, F or Cl in an O's place, lay on average 0.60 eV higher in r²SCAN than in the RPA with G₀W₀'s edge, and 0.42 higher in HSE06 (20 and 14% of G₀W₀'s gap). DD-PBE0's and HISS's differed from the RPA's by 2 and 4% of it (root mean squares).", "lab_check": "No energy or level of this defect in an amorphous film was compared with a measurement, so those and their trends with composition are unchecked. In crystals, the enthalpies of making ZnF₂ and GaF₃ from their metals' oxides and F₂, with O₂ given off, were compared with measured ones, at 298 K and with r²SCAN's harmonic modes. HSE06's were 2.5% off (0.05 eV for each F; a root mean square), within our bar of 0.2 eV, r²SCAN's and DD-PBE0's 3%, and HISS's 6%. In crystalline In₂O₃ and ZnO, r²SCAN's search found no form that traps further electrons. That agrees with measured films of In₂O₃ and (Mg,Zn)O, in which F is a shallow donor, though most of their F gives no carrier. HSE06's gap of amorphous InGaZnO₄ is 21% under measured ones, and DD-PBE0's and HISS's are 8 to 9% over.", "cell": {"atoms": "In48 Ga12 Zn12 O102", "side_Å": 13.16, "film's_density_g/cm³": 6.37}, "site": "cell 1, site 98 (In4), an O that was chosen at random, apart from its cell's others", "that_O_in_the_perfect_film": {"its_metals_(and_how_many_O_each_has)": "In at 2.12 Å (5 O), In at 2.15 Å (5 O), In at 2.17 Å (5 O), In at 2.20 Å (5 O)", "Bader_charge_e": -1.29, "electron's_potential_energy_over_the_mean_at_O_eV": -0.23, "atoms_within_3.5_Å_of_it_xyz": "O 0.00 0.00 0.00; In -1.31 -1.58 0.53; In 0.52 0.66 1.98; In -0.74 1.20 -1.64; In 1.99 -0.67 -0.67; O 0.84 -0.13 -2.52; O 2.32 -0.20 1.31; O -0.62 -1.11 2.58; O -2.83 -0.20 0.63; O -1.47 2.58 -0.16; O -1.46 -2.06 -1.63; O 1.42 -2.62 -1.24; O 0.87 2.66 1.62"}, "cell's_gap_eV": {"r²SCAN": 1.07, "HSE06": 2.11, "DD-PBE0": 2.86, "HISS": 2.98, "HSE06, relaxed": 2.19}, "calculated_static_permittivity_in_the_correction": 14.0, "charges": [{"charge": "+1", "starting_structures": "26", "it_is": "a fluoride ion", "its_anions": [{"atom": "F", "its_metals_(and_how_many_O_each_has)": "In at 2.23 Å (5 O), In at 2.25 Å (5 O), In at 2.28 Å (4 O)", "Bader_charge_e": -0.8}], "from_the_chosen_site_Å": 0.21, "film's_change": {"furthest_move": "In by 1.39 Å", "move_over_0.5_Å": "3 In and 1 O", "bonds_broken": "3 In–O", "bonds_made": "4 In–O"}, "atoms_within_3.5_Å_xyz": "F 0.00 0.00 0.00; In 0.35 0.62 2.11; In -0.60 1.22 -1.79; In 2.06 -0.77 -0.59; O 0.99 -0.20 -2.41; O 2.20 -0.28 1.40; O -1.23 2.49 -0.20; O -2.72 -0.38 0.55; O -1.46 -2.11 -1.87; O -0.51 -1.25 2.88; O 1.06 2.54 1.72; In -2.05 -1.96 1.61; O 1.45 -2.68 -1.18; O -1.65 1.27 2.70", "its_own_atoms'_wavenumbers_cm⁻¹": [351, 306, 194], "formation_energy_eV": {"r²SCAN": -1.52, "HSE06": -1.28, "DD-PBE0": -0.96, "HISS": -0.94, "HSE06, relaxed": -1.23}, "of_which_the_images'_correction_in_r²SCAN_eV": 0.05, "to_add_for_a_free_energy_eV": {"against": "1 bar of F₂ and 0.2 bar of O₂", "100 °C": -0.07}}, {"charge": "−1", "starting_structures": "37, of which 25 shared their charge with a band, or had no bond to hold it", "it_is": "a fluoride ion, with two electrons trapped near it", "its_anions": [{"atom": "F", "its_metals_(and_how_many_O_each_has)": "In at 2.21 Å (5 O), In at 2.23 Å (5 O), In at 2.42 Å (4 O)", "Bader_charge_e": -0.81}], "trapped_electrons": {"of_the_highest_filled_level": "In with 3 O has 18% (and gains 0.65 e), In with 5 O has 9% (and gains 0.33 e)", "closest_of_those_metals": "In–In at 2.78 Å, against 3.15 in the perfect film"}, "from_the_chosen_site_Å": 0.31, "film's_change": {"furthest_move": "O by 2.64 Å", "move_over_0.5_Å": "2 O and 4 In", "bonds_broken": "6 In–O and 1 Zn–O", "bonds_made": "4 In–O and 2 Zn–O"}, "atoms_within_3.5_Å_xyz": "F 0.00 0.00 0.00; In 0.48 0.67 2.05; In -0.52 1.25 -1.78; In 2.21 -0.74 -0.66; O 2.29 -0.22 1.31; O 1.10 -0.15 -2.41; O -1.15 2.59 -0.20; In -1.89 -1.74 1.39; O -1.24 -2.12 -1.79; O -0.40 -1.19 2.84; O -1.58 1.24 2.51; O -2.36 0.48 -2.27; O 1.16 2.60 1.68; O 1.70 -2.69 -1.25", "its_own_atoms'_wavenumbers_cm⁻¹": [363, 243, 192], "trapped_electrons'_Kohn–Sham_level_from_the_conduction_edge_eV": {"r²SCAN": -0.03, "HSE06": -0.56, "DD-PBE0": -1.25, "HISS": -1.04, "HSE06, relaxed": -0.76}, "formation_energy_eV": {"r²SCAN": 1.21, "HSE06": 1.14, "DD-PBE0": 0.82, "HISS": 0.94, "HSE06, relaxed": 1.07}, "of_which_the_images'_correction_in_r²SCAN_eV": 0.11, "to_add_for_a_free_energy_eV": {"against": "1 bar of F₂ and 0.2 bar of O₂"}}], "between_the_charges'_forms_in_r²SCAN_Å": {"+1 and −1": 0.1}, "levels_from_the_conduction_edge_eV": {"(+1/−1)": {"r²SCAN": 1.37, "HSE06": 1.21, "DD-PBE0": 0.89, "HISS": 0.94, "HSE06, relaxed": 1.15}}, "stablest_of_these_charges_at_the_conduction_edge,_before_any_hop": {"r²SCAN": "+1", "HSE06": "+1", "DD-PBE0": "+1", "HISS": "+1", "HSE06, relaxed": "+1"}, "those_methods_agree_on_it": true, "formation_energy_of_this_site's_bare_vacancy,_before_any_settling_elsewhere,_by_charge_eV": {"+2": {"r²SCAN": 2.11, "HSE06": 2.32, "DD-PBE0": 3.0, "HISS": 3.39, "HSE06, relaxed": 2.42}, "0": {"r²SCAN": 3.6, "HSE06": 3.61, "DD-PBE0": 3.68, "HISS": 4.42, "HSE06, relaxed": 3.53}}, "energy_of_filling_it_from_½F₂,_with_electrons_at_the_conduction_edge_eV": {"from charge 0 to +1": {"r²SCAN": -5.12, "HSE06": -4.89, "DD-PBE0": -4.63, "HISS": -5.36, "HSE06, relaxed": -4.76}, "from charge +2 to +1": {"r²SCAN": -3.63, "HSE06": -3.6, "DD-PBE0": -3.95, "HISS": -4.33, "HSE06, relaxed": -3.65}}, "if_it_parts_into_that_vacancy_and_a_distant_ion": {"added_ions_compared_in_this_cell": 2, "formation_energy_of_the_lowest_at_−1_eV": {"r²SCAN": -2.84, "HSE06": -2.71, "DD-PBE0": -3.07, "HISS": -3.38, "HSE06, relaxed": -2.74}, "its_sum_with_the_neutral_vacancy's_eV": {"r²SCAN": 0.76, "HSE06": 0.9, "DD-PBE0": 0.61, "HISS": 1.04, "HSE06, relaxed": 0.79}, "that_sum_over_the_searched_form_at_−1_eV": {"r²SCAN": -0.45, "HSE06": -0.24, "DD-PBE0": -0.21, "HISS": 0.1, "HSE06, relaxed": -0.28}, "level_(+1/−1)_with_that_sum,_from_the_conduction_edge_eV": {"r²SCAN": 1.14, "HSE06": 1.09, "DD-PBE0": 0.78, "HISS": 0.99, "HSE06, relaxed": 1.01}, "note": "The bare vacancy is shallow in r²SCAN, so the band may take its electrons."}, "notes": ["At charge +1, this is the form into which it settled while its hops were searched, 0.14 eV under the first search's lowest in r²SCAN. ", "At charge +1, the film doesn't go back once the defect is undone, but in r²SCAN stays 0.12 eV over where it began.", "At charge −1, in r²SCAN, the highest filled level lies over the conduction edge or within 0.3 eV of it, so in a larger cell the band may take its electrons.", "At charge −1, the film doesn't go back once the defect is undone, but in r²SCAN stays 0.12 eV over where it began.", "In r²SCAN, HSE06, DD-PBE0, HISS and relaxed HSE06 it's a shallow donor here, unless the ion can leave its site behind, and this form at −1 is at most metastable."], "note_on_the_runs": "A run of rough relaxations has up to four, with the time of all and the steps of the longest.", "run_times": ["rough r²SCAN relaxations of a search, in our DFT code, 35 runs (174 atoms): 195 to 2,159 s each on 4 vCPUs (AMD EPYC, AMD EPYC 9755, Intel Xeon).", "relaxations with a learned potential, and not DFT (174 atoms): 8 s on one shared H100.", "r²SCAN relaxation and single point, in our DFT code, 5 runs (174 atoms): 311 to 580 s each on 8 vCPUs (AMD EPYC 9755, Intel Xeon).", "single points in HSE06, DD-PBE0, HISS, with the search for lower states, in our DFT code, 3 runs (174 atoms): 44 to 63 s each on one H100.", "HSE06 relaxation and single point, in our DFT code, 3 runs (174 atoms): 31 to 58 s each on one H100.", "r²SCAN force constants by finite differences, in our DFT code, 4 runs (174 atoms): 252 to 366 s each on 8 vCPUs (AMD EPYC, AMD EPYC 9755).", "the molecule F₂ in each method, with its modes, in our DFT code (2 atoms): 210 s on 8 vCPUs (Intel Xeon).", "the molecule O₂ in each method, in our DFT code (2 atoms): 58 s on one H200.", "rough r²SCAN relaxations of a search, in our DFT code (174 atoms): 38 s on 8 vCPUs (AMD EPYC).", "r²SCAN relaxation and single point, in our DFT code (174 atoms): 14 s on one H200.", "single points in HSE06, DD-PBE0, HISS, with the search for lower states, in our DFT code (174 atoms): 53 s on one H200.", "HSE06 relaxation and single point, in our DFT code (174 atoms): 26 s on one H200.", "single points in r²SCAN, HSE06, DD-PBE0, HISS, with the search for lower states, in our DFT code (174 atoms): 149 s on one H200.", "single points in HSE06, with the search for lower states, in our DFT code (174 atoms): 40 s on one H200."]}